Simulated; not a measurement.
{"formula": "HoNi2Ge2", "space_group": "I4/mmm", "property": "Bader charges", "method": {"name": "r²SCAN, with Bader's analysis of the density", "program": "our DFT code", "known_error": "In our tests on ten compounds of lanthanides with 4f in the core, our DFT code's charge on the lanthanide was 0.03 to 0.08 e higher than VASP's, and no other element's differed by more."}, "notes": ["A Bader charge is not an oxidation state: in a salt it's usually smaller, and in an alloy it also counts how the atoms share the space.", "Our own script averages the atoms' charges, and gives any maximum of the density on a bond between two like atoms of a non-metal or metalloid to those atoms.", "Electrons between the atoms, as in an electride, count as an atom's unless the density has a maximum there.", "The remaining notes are on the crystal's structure and ground state.", "Ho is calculated as trivalent, with its 4f electrons held in the core, so their moment and levels are left out. Its PAW file is pslibrary's, regenerated with an added f projector that was set by agreement with VASP."], "values": {"mean_charges_e": {"Ho": 1.66, "Ni": -0.35, "Ge": -0.48}, "mean_basin_volumes_Å3": {"Ho": 15.9, "Ni": 13.7, "Ge": 17.7}}, "structure": {"cell": {"a": 4.025, "c": 9.697}, "sites": [["Ho", "2a", 0, 0, 0], ["Ni", "4d", 0, 0.5, 0.25], ["Ge", "4e", 0, 0, 0.3712]], "relaxed_in": "r²SCAN", "starting_structure": "a calculated one from the Materials Project"}, "ground_state": {"method": "r²SCAN", "program": "our DFT code", "energy_above_hull_meV_per_atom": 0, "magnetic_order_without_4f_moments": "none"}, "run_times": {"this_property": ["Our DFT code, r²SCAN single point with Bader charges (5 atoms, 1,125 k-points): 29 s on 4 vCPUs (Intel Xeon)."]}}